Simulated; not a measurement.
{"material": "a (001) superlattice of rutile TiO₂ and SnO₂, with 3 and 3 planes of cations in turn, stress-free", "wanted": "its permittivity, soft modes and gap, as a capacitor's dielectric", "series": ["a (001) superlattice of rutile TiO₂ and SnO₂, stress-free: the number of planes of each changes", "a (001) superlattice of rutile TiO₂ and another oxide, with 3 and 3 planes of cations in turn, stress-free: that oxide changes", "a (hkl) superlattice of rutile TiO₂ and SnO₂, with 3 and 3 planes of cations in turn, stress-free: the layers' plane changes"], "method": "Plane-wave PAW DFT in VASP 6.6.1 (a patched build, r10), at 0 K and without spin, in a neutral periodic cell, Ti₆Sn₆O₂₄. It has a cutoff of 600 eV, mostly the GW potentials, a correction for Pulay stress, and 8 k-points, moved a quarter of a step off Γ. The learned potential PET-MAD searched for distortions from 34 shaken starts, and PBEsol relaxed its lowest minimum. Each functional relaxed the atoms and the lattice itself, and went on downhill wherever a vibration at Γ was unstable, alone or with a strain, whose stiffness was taken from the learned potential. So only distortions with this cell's period were tried. Force constants are by central differences: along all 105 directions in PBEsol, and along the soft and polar ones (16 in r²SCAN+rVV10 and 17 in the LDA) in the others, with PBEsol's between the rest. Optical permittivities and Born charges are by perturbation theory, which VASP doesn't have for meta-GGAs. So each permittivity that is labelled r²SCAN+rVV10 has that functional's structure and forces, but PBEsol's optical part and Born charges on that structure. For fields of 1 MV/cm, the atoms are relaxed at fixed strain under the field's forces on their zero-field Born charges, with the symmetry that the field leaves. Gaps are on a finer mesh through Γ. A hybrid's is for the r²SCAN+rVV10 structure, as PBEsol's gap there plus the hybrid's change from it on a coarse mesh. The dielectric-dependent hybrid is PBE0 with its share of exact exchange set to 1 over PBEsol's mean optical permittivity there.", "definitions": "Permittivities are relative and at fixed strain, for one domain with classical ions at 0 K, and have no part from moving walls, hopping defects or carriers. a, b and c are the conventional axes of the ideal rutile structure, as this cell deforms them. Where it shears them, values along a, b and c are along the three perpendicular directions that lie nearest to them. A mean is a third of the trace. A numerical range is for every force constant being 0.1 eV/Å² stiffer or softer, and a permittivity is given as over a value where a direction that carries a dipole is too flat to resolve. The permittivity between two fields is the change in electric displacement over the change in field, each applied to the relaxed cell. An axis's soft mode is the lowest transverse vibration that gives at least a tenth of the ions' permittivity along it, or else the one that gives most. Where several give about a tenth, a slight change in the forces can change which that is. A negative frequency is an imaginary one. A polar distortion is one that allows a polarisation which the ions on their ideal sites wouldn't, and may be only a dopant's off-centring. Shifts are from the nearest ideal sites, less the anions' mean shift. Their polarisation has no part from the electrons, and includes that of the atoms that move around a dopant or vacancy, which isn't ferroelectricity. Space groups hold within 0.012 Å, and coordinations are Hoppe's effective ones. A cell's framework is the bonds of the cations on Ti's sites, up to 1.3 times each one's mean length. The cell counts as its phase while it keeps most of the ideal framework's bonds, gains few others, and keeps roughly its shape, so it may be tilted, distorted, or rebuilt around a dopant.", "known_errors": ["Against measurements, where the first method is judged by marks that were set beforehand. In these checks alone, a cell with any polar distortion counts as having a 1/ε of 0, since none of the measured crystals is ferroelectric.", "1/ε of rutile, anatase, SnO₂ and GeO₂ at room temperature, in r²SCAN+rVV10, PBEsol and the LDA: 7 values are off by a mean 27%, 31% and 21%, or with signs −23%, −31% and −19% (mark 20%). That misses.", "1/ε of rutile, titanates and BaZrO₃ under 50 K, in r²SCAN+rVV10, PBEsol and the LDA: 6 values are off by a mean 32%, 49% and 31%, or with signs −27%, −49% and −2.7% (mark 20%). That misses.", "1/ε between undoped oxides or their axes, in r²SCAN+rVV10, PBEsol and the LDA: 20 changes are off by 23%, 24% and 26% of their mean size (mark 50%); the sign is right in 20, 20 and 20 of 20 (mark 80%). That passes. Scored again afterwards, with each polar cell's own permittivity: 20 changes are off by 24%, 26% and 26% of their mean size; the sign is right in 20, 19 and 20 of 20.", "SrTiO₃'s permittivity between ±1 MV/cm at room temperature, from a fit that is probably extrapolated, and which of two directions in rutile a field lowers more, in r²SCAN+rVV10, PBEsol and the LDA: 1 value is off by 39%, 54% and 17%, or with signs 39%, 54% and 17% (mark 30%); the sign is right in 1, 1 and 1 of 1 (mark 100%). That misses.", "Undoped oxides' soft modes at room temperature, in r²SCAN+rVV10, PBEsol and the LDA: 11 values are off by a mean 17%, 27% and 15%, or with signs −14%, −27% and −9% (mark 15%). That misses.", "Undoped oxides' lattice constants at room temperature, in r²SCAN+rVV10, PBEsol and the LDA: 12 values are off by a mean 0.2%, 0.3% and 1.2%, or with signs −0.2%, −0.3% and −1.2% (mark 0.5%). That passes.", "Undoped oxides' optical permittivity, which for the first method is PBEsol's on its structure, in r²SCAN+rVV10, PBEsol and the LDA: 7 values are off by a mean 15%, 16% and 15%, or with signs 15%, 16% and 15% (mark 10%). That misses.", "Undoped oxides' gaps, mostly optical ones, in HSE06, the dielectric-dependent hybrid, r²SCAN+rVV10, PBEsol and the LDA: 18 values are off by a mean 8%, 6%, 29%, 42% and 40%, or with signs −2.6%, 3.0%, −29%, −42% and −40% (mark 10%); 11 changes are off by 38%, 20%, 38%, 48% and 43% of their mean size (mark 50%); the sign is right in 10, 11, 10, 9 and 10 of 11 (mark 80%). That passes.", "No superlattice has a check against measurements.", "Undoped rutile TiO₂ is much too soft here. Its permittivity in r²SCAN+rVV10 is about 270 along a and 440 along c, against a measured 90 and 167 at room temperature, and 115 and 251 at 4 K (Samara and Peercy). So it probably turns polar too readily with strain or dopants. In PBEsol even the stress-free crystal distorts, by its vibration at (½, ½, ¼), which the real one doesn't.", "A ferroelectric cell's permittivity is that of one frozen domain. So a dopant or strain that makes it more polar can lower it here, and yet raise it at room temperature, by bringing the Curie point nearer. No such permittivity has a check against measurements.", "A finer k-mesh moved a soft mode's force constant by up to 0.1 eV/Å² in rutile, anatase and SrTiO₃, which is about 3% of a permittivity of 100, and 30% of one of 1,000. Equivalent axes can differ by as much. Four cases were repeated whole on finer meshes, which moved their gaps by under 1%.", "In the first 63 repeats in Quantum ESPRESSO, with other potentials, PBEsol's 1/ε differed by a median 3%. Soft crystals differed more: KTaO₃'s permittivity was about 330 here and 2,500 there, and BaO's 109 and 75.", "The learned potential slightly favours polar forms. Of the first 135 cells that were searched again from another seed, two ended lower, by 1 and 4 meV per formula unit. "], "doubts": ["Some of these results are doubtful; see the notes after them."], "static_permittivity_normal_to_the_layers": {"r²SCAN+rVV10": 24.7, "PBEsol": 25.7, "LDA": 24.6}, "static_permittivity_along_a_b_c": {"r²SCAN+rVV10": [77.1, 77.1, 24.7], "PBEsol": [81.9, 81.9, 25.7], "LDA": [84.3, 84.3, 24.6]}, "mean_static_permittivity": {"r²SCAN+rVV10": 59.6, "PBEsol": 63.2, "LDA": 64.4}, "principal_static_permittivities": {"r²SCAN+rVV10": [24.7, 56.9, 97.3], "PBEsol": [25.7, 42.9, 121], "LDA": [24.6, 83.3, 85.2]}, "optical_permittivity_along_a_b_c": {"PBEsol on the r²SCAN+rVV10 structure": [5.58, 5.58, 6.21], "PBEsol": [5.51, 5.51, 6.22], "LDA": [5.59, 5.59, 6.18]}, "normal to the layers": {"static_permittivity's_numerical_range": {"r²SCAN+rVV10": [24.6, 24.9], "PBEsol": [25.5, 25.9], "LDA": [24.4, 24.7]}, "permittivity_between_fields_of_±1_MV_per_cm": {"r²SCAN+rVV10": 24.7, "PBEsol": 25.7, "LDA": 24.5}, "polarisation_gained_in_each_field_uC_per_cm2": {"r²SCAN+rVV10": [2.1, 2.1], "PBEsol": [2.19, 2.19], "LDA": [2.08, 2.08]}, "energy_stored_in_each_field_J_per_cm3": {"r²SCAN+rVV10": [1.05, 1.05], "PBEsol": [1.09, 1.09], "LDA": [1.04, 1.04]}}, "soft_mode_along_a_b_c_per_cm": {"r²SCAN+rVV10": [71, 71, 144], "PBEsol": [60, 60, 138], "LDA": [72, 72, 365]}, "its_share_of_the_ions'_permittivity": {"r²SCAN+rVV10": [0.47, 0.47, 0.11], "PBEsol": [0.58, 0.58, 0.1], "LDA": [0.33, 0.33, 0.81]}, "the_cell's_lowest_and_highest_optical_vibration_per_cm": {"PBEsol": [46, 767]}, "gap_eV": {"r²SCAN+rVV10": 2.37, "PBEsol": 1.94, "LDA": 1.9, "HSE06": 3.64, "dielectric-dependent hybrid": 3.63}, "dielectric-dependent_hybrid's_share_of_exact_exchange": 0.173, "space_group": {"r²SCAN+rVV10": "Amm2, with a polar distortion", "PBEsol": "Amm2, with a polar distortion", "LDA": "Amm2, with a polar distortion"}, "a_b_c_A": {"r²SCAN+rVV10": [4.665, 4.665, 3.09], "PBEsol": [4.681, 4.681, 3.092], "LDA": [4.636, 4.636, 3.071]}, "angles_deg": {"r²SCAN+rVV10": [90.0, 90.0, 89.8], "PBEsol": [90.0, 90.0, 89.7], "LDA": [90.0, 90.0, 89.8]}, "volume_per_formula_unit_A3": {"r²SCAN+rVV10": 33.62, "PBEsol": 33.87, "LDA": 32.99}, "mean_polar_shift_of_Ti_along_a_b_c_A": {"r²SCAN+rVV10": [0.066, 0.066, 0.0], "PBEsol": [0.081, 0.081, 0.0], "LDA": [0.053, 0.053, 0.0]}, "polarisation_of_the_ions'_shifts_by_formal_charges_uC_per_cm2": {"r²SCAN+rVV10": 8.4, "PBEsol": 10.1, "LDA": 6.7}, "what_explains_them_in_r²SCAN+rVV10": {"by_element": {"Ti": {"mean_bond_A": 1.96, "shortest_bond_A": 1.873, "coordination": 5.8, "largest_shift_A": 0.12, "mean_PBEsol_born_charge_along_a_b_c_e": [5.95, 5.95, 5.93]}, "Sn": {"mean_bond_A": 2.053, "shortest_bond_A": 2.019, "coordination": 6.0, "largest_shift_A": 0.07, "mean_PBEsol_born_charge_along_a_b_c_e": [4.19, 4.19, 5.52]}, "O": {"largest_shift_A": 0.11, "mean_PBEsol_born_charge_along_a_b_c_e": [-2.53, -2.53, -2.86]}}, "framework's_bonds": {"ideal": 72, "lost": 0, "new": 0}, "valence_edge": {"over_the_mean_potential_at_the_oxygen_cores_eV": 122.68, "elements'_shares": {"O": 0.99}}, "conduction_edge": {"over_the_mean_potential_at_the_oxygen_cores_eV": 125.06, "elements'_shares": {"Ti": 0.88, "O": 0.06, "Sn": 0.06}}}, "changes": {"from": "rutile TiO₂, stress-free", "1000 over the mean static permittivity": {"r²SCAN+rVV10": 13.7, "PBEsol": 13.7, "LDA": 11.4, "methods_agree_on_the_sign": "yes"}, "the gap, in eV": {"r²SCAN+rVV10": 0.16, "PBEsol": 0.07, "LDA": 0.06, "HSE06": 0.24, "dielectric-dependent hybrid": 0.63, "methods_agree_on_the_sign": "yes"}}, "r²SCAN+rVV10_structure": {"cell_A": [[4.665, 0.008, 0.0], [0.008, 4.665, 0.0], [0.0, 0.0, 18.538]], "fractional_positions": {"Ti": "0.0104 0.0104 0.0047; 0.5150 0.5150 0.0833; 0.0104 0.0104 0.1620; 0.0104 0.0104 0.5047; 0.5150 0.5150 0.5833; 0.0104 0.0104 0.6620", "Sn": "0.4972 0.4972 0.2465; 0.9967 0.9967 0.3333; 0.4972 0.4972 0.4202; 0.4972 0.4972 0.7465; 0.9967 0.9967 0.8333; 0.4972 0.4972 0.9202", "O": "0.2983 0.2983 0.0060; 0.6969 0.6969 0.0059; 0.1931 0.8052 0.0833; 0.8052 0.1931 0.0833; 0.2983 0.2983 0.1607; 0.6969 0.6969 0.1608; 0.1885 0.8067 0.2446; 0.8067 0.1885 0.2446; 0.3028 0.3028 0.3333; 0.6912 0.6912 0.3333; 0.1885 0.8067 0.4221; 0.8067 0.1885 0.4221; 0.2983 0.2983 0.5060; 0.6969 0.6969 0.5059; 0.1931 0.8052 0.5833; 0.8052 0.1931 0.5833; 0.2983 0.2983 0.6607; 0.6969 0.6969 0.6608; 0.1885 0.8067 0.7446; 0.8067 0.1885 0.7446; 0.3028 0.3028 0.8333; 0.6912 0.6912 0.8333; 0.1885 0.8067 0.9221; 0.8067 0.1885 0.9221"}}, "notes_on_the_results": {"doubts": ["In r²SCAN+rVV10, PBEsol and the LDA the cell is polar, so its permittivity may be a frozen ferroelectric's, and far from that at room temperature."]}, "run_times": ["a search with the learned potential PET-MAD, 3 runs (24 to 36 atoms): 56 to 131 s each on 16 vCPUs (AMD EPYC).", "PBEsol relaxation in VASP, 2 runs (36 atoms): 291 to 391 s each on 32 vCPUs (AMD EPYC).", "PBEsol forces on displaced atoms in VASP, 2 runs (36 atoms): 1,418 to 3,315 s each on 32 vCPUs (AMD EPYC, Intel Xeon).", "r²SCAN+rVV10 relaxation in VASP (36 atoms): 1,330 s on 32 vCPUs (AMD EPYC).", "PBEsol permittivity and Born charges by perturbation theory in VASP, 2 runs (36 atoms): 1,470 to 1,569 s each on 32 vCPUs (AMD EPYC).", "r²SCAN+rVV10 forces on displaced atoms in VASP, 3 runs (36 atoms): 998 to 1,300 s each on 32 vCPUs (AMD EPYC, Intel Xeon).", "r²SCAN+rVV10 relaxation under constant forces in VASP (36 atoms): 977 s on 32 vCPUs (AMD EPYC).", "r²SCAN+rVV10 levels on a fine mesh in VASP (36 atoms): 641 s on 32 vCPUs (AMD EPYC).", "PBEsol relaxation under constant forces in VASP (36 atoms): 154 s on 32 vCPUs (Intel Xeon).", "PBEsol levels on a fine mesh in VASP, 2 runs (36 atoms): 292 to 539 s each on 32 vCPUs (AMD EPYC, Intel Xeon).", "LDA relaxation in VASP (36 atoms): 374 s on 32 vCPUs (AMD EPYC).", "LDA forces on displaced atoms in VASP, 2 runs (36 atoms): 405 to 971 s each on 32 vCPUs (AMD EPYC).", "LDA permittivity and Born charges by perturbation theory in VASP (36 atoms): 1,803 s on 32 vCPUs (Intel Xeon).", "LDA relaxation under constant forces in VASP (36 atoms): 361 s on 32 vCPUs (AMD EPYC).", "LDA levels on a fine mesh in VASP (36 atoms): 401 s on 32 vCPUs (AMD EPYC).", "HSE06 single point in VASP, 3 runs (24 to 36 atoms): 648 to 2,311 s each on 32 vCPUs (AMD EPYC, Intel Xeon).", "dielectric-dependent hybrid single point in VASP (36 atoms): 1,653 s on 32 vCPUs (Intel Xeon).", "PBEsol relaxation in VASP, 6 runs (24 atoms): 154 to 585 s each on 16 vCPUs (AMD EPYC, Intel Xeon).", "PBEsol forces on displaced atoms in VASP, 9 runs (24 atoms): 512 to 931 s each on 16 vCPUs (AMD EPYC, Intel Xeon).", "r²SCAN+rVV10 relaxation in VASP, 3 runs (24 atoms): 811 to 1,492 s each on 16 vCPUs (AMD EPYC).", "PBEsol permittivity and Born charges by perturbation theory in VASP, 2 runs (24 atoms): 1,226 to 1,533 s each on 16 vCPUs (AMD EPYC).", "r²SCAN+rVV10 forces on displaced atoms in VASP, 4 runs (24 atoms): 730 to 854 s each on 16 vCPUs (Intel Xeon).", "LDA relaxation in VASP, 2 runs (24 atoms): 320 to 877 s each on 16 vCPUs (AMD EPYC).", "LDA forces on displaced atoms in VASP, 2 runs (24 atoms): 286 to 532 s each on 16 vCPUs (AMD EPYC, Intel Xeon).", "PBEsol levels on a fine mesh in VASP, 2 runs (24 atoms): 229 to 295 s each on 16 vCPUs (AMD EPYC, Intel Xeon)."]}